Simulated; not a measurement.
{"formula": "LuMn2Si2", "space_group": "I4/mmm", "property": "magnetic ground state among collinear orders", "method": {"name": "r²SCAN", "program": "dft", "known_error": "On metals of V to Ni other than oxides and halides in our tests, it told rightly whether a magnet has a net moment or is an antiferromagnet in 82 of 96, made strong magnets' net moments 14% too large on average, and gave moments to 13 of 22 that have no magnetic order. Its competing phases and elements may have used any of our builds. Put on one zero, their energies agreed within 0.13 meV per atom in nine of ten, but about one magnetic run in fifty ended in another state."}, "notes": ["The moments are spins alone, and a site's is that within a sphere whose radius is about 0.4 of its atom's shortest bond.", "Plain r²SCAN's moments in the antiferromagnetic metals that we tested were about right where the measured ones are large, but 1 to 2 μB too high where those are about 2 μB or less. Plain r²SCAN also gives moments, small or large, to many metals that have no magnetic order."], "caution": "Some of these results are doubtful; see the notes after them.", "structure": {"cell": {"a": 3.822, "c": 10.395}, "sites": [["Lu", "2a", 0, 0, 0], ["Mn", "4d", 0, 0.5, 0.25], ["Si", "4e", 0, 0, 0.3848]], "relaxed_in": "r²SCAN", "starting_structure": "a calculated one from the Materials Project"}, "values": {"magnetic_order": "antiferromagnetic", "kind_of_order_is_decided_in_this_method": true, "net_moment_μB_per_formula_unit": 0.0, "site_moments_μB": {"Mn": [2.34, -2.34], "Si": [0.09, -0.09]}, "list_of_orders": [{"order": "the ground state's order (spins opposed in none of the Mn–Mn pairs at 2.70 Å and all at 5.20 Å)", "energy_meV_per_magnetic_atom": -36}, {"order": "spins opposed in none of the Mn–Mn pairs at 2.70 Å and half at 5.20 Å", "energy_meV_per_magnetic_atom": -21}, {"order": "parallel spins", "energy_meV_per_magnetic_atom": 0}, {"order": "spins opposed in half of the Mn–Mn pairs at 2.70 Å and half at 5.20 Å", "energy_meV_per_magnetic_atom": 44}, {"order": "spins opposed in all of the Mn–Mn pairs at 2.70 Å and all at 5.20 Å (2.8 μB on Mn)", "energy_meV_per_magnetic_atom": 135}]}, "ground_state": {"method": "r²SCAN", "program": "dft", "energy_above_hull_meV_per_atom": 0}, "notes_on_the_results": {"notes": ["By their coarse meshes of k-points, the list's energies can be several meV off.", "Spins are parallel out to 3.82 Å, and opposed in all of the Mn–Mn pairs at 5.20 Å and in none at 5.41 Å. The spins form alternating (001) layers, 5.2 Å apart.", "This is the lowest state found from 16 collinear starts. The list's distances and energies, per Mn, are from rougher runs with fewer k-points, on the structure relaxed from parallel spins. With the two compared states relaxed and with the full k-points, this state lies 32 meV per Mn below parallel spins. The list leaves out further states, from +45 up."]}}